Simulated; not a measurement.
{"formula": "La2Pt4CuSn3", "space_group": "P-4m2", "property": "electric field gradients and quadrupole couplings", "method": {"name": "r²SCAN", "program": "dft", "known_error": "These runs use's own PAW data, which differ from the ground state's."}, "notes": ["The gradients are for atoms at rest. Vzz is the tensor's principal value of largest size. A coupling is the size of eQVzz/h, for the isotope's tabulated quadrupole moment Q (Stone, IAEA, INDC(NDS)-0833, 2021). A site's number counts its element's sites in the structure's order.", "Spin–orbit coupling is left out, which can move the gradients at and beside Pt and Sn. In our tests it moved some heavy elements' by next to nothing, and Bi's in Bi₂Se₃ by over half."], "caution": "Some of these results are doubtful; see the notes after them.", "values": {"sites": {"La": {"Vzz_1e21_V_per_m2": -3.23, "asymmetry": 0.32, "isotope": "139La", "quadrupole_coupling_size_MHz": 16.1, "highest_NQR_line_MHz": 3.41}, "Pt1": {"Vzz_1e21_V_per_m2": -0.86, "asymmetry": 0.0, "Vzz_axis": "along c"}, "Pt2": {"Vzz_1e21_V_per_m2": -2.55, "asymmetry": 0.0, "Vzz_axis": "along c"}, "Pt3": {"Vzz_1e21_V_per_m2": 18.0, "asymmetry": 0.91, "Vzz_axis": "at right angles to c"}, "Cu": {"Vzz_1e21_V_per_m2": 2.64, "asymmetry": 0.0, "isotope": "63Cu", "quadrupole_coupling_size_MHz": 14.1, "highest_NQR_line_MHz": 7.03}, "Sn1": {"Vzz_1e21_V_per_m2": -1.51, "asymmetry": 0.0}, "Sn2": {"Vzz_1e21_V_per_m2": -3.34, "asymmetry": 0.37}}}, "structure": {"cell": {"a": 4.524, "c": 10.635}, "sites": [["La", "2g", 0, 0.5, 0.2601], ["Pt", "1a", 0, 0, 0], ["Pt", "1b", 0.5, 0.5, 0], ["Pt", "2g", 0, 0.5, 0.6247], ["Cu", "1c", 0.5, 0.5, 0.5], ["Sn", "1d", 0, 0, 0.5], ["Sn", "2g", 0, 0.5, 0.8684]], "relaxed_in": "r²SCAN", "starting_structure": "a calculated one from the Alexandria database"}, "ground_state": {"method": "r²SCAN", "program": "dft", "energy_above_hull_meV_per_atom": 54, "magnetic_order": "none"}, "notes_on_the_results": {"notes": ["At Pt2, a coarser mesh of k-points changes the gradient by 12%.", "By Löwdin's projections in the DFT code, Pt1's d orbitals hold 9.10 electrons, and dxy + dx²−y² − (dxz + dyz)/2 − dz² is 0.00, with z along the axis of Vzz; Pt2's d orbitals hold 9.10 electrons, and dxy + dx²−y² − (dxz + dyz)/2 − dz² is +0.03, with z along the axis of Vzz; Pt3's d orbitals hold 9.11 electrons, and dxy + dx²−y² − (dxz + dyz)/2 − dz² is −0.07, with z along the axis of Vzz. These counts move charge from anions to cations, so they compare only between sites with like neighbours, and to about 0.03 electron. A positive imbalance makes Vzz more positive, but uneven p orbitals, which aren't counted, often outweigh it.", "The gradient at Pt1, Pt2 and Pt3 is what is left of large parts that cancel.", "At La, Cu, Sn1 and Sn2, a coarser mesh of k-points may change the gradient by up to a quarter, or by 0.04 × 10²¹ V/m² where it is small.", "We haven't compared a gradient at Pt1, Pt2 and Pt3 with measurement, so the known error doesn't cover it.", "Where the asymmetry is near 1, Vzz's sign and axis say little."]}, "run_times": {"this_property": ["r²SCAN single point with electric field gradients (10 atoms, 1,800 k-points): 85 s on 4 vCPUs (Intel Xeon).", "r²SCAN single point with electric field gradients on a coarser k-mesh as a check (10 atoms, 800 k-points): 2.2 min on 4 vCPUs (Intel Xeon).", "r²SCAN single point (10 atoms, 384 k-points): 63 s on 4 vCPUs (AMD EPYC).", "Together these used 19 vCPU-minutes."]}}